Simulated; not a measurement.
{"formula": "KCuF3", "space_group": "I4/mcm", "property": "the optical frequencies, with the atoms that move in each", "method": {"name": "lattice dynamics at Γ, starting from the crystal as relaxed in rVV10", "program": "VASP 6.6.1", "run_in": "rVV10", "as_run": ["VASP calculated the vibrations at Γ from displacements in rVV10, for the relaxed crystal, in its magnetic order."], "in_general": "The harmonic frequencies at the zone centre of the primitive cell are calculated in the ground state's own method and magnetic order, for a metal or an insulator. They leave out the longitudinal shift, anharmonicity and the rest of the zone, so they can't show that a crystal is stable. Against 15 or more crystals' measurements, r²SCAN's and HSE06's highest frequency was typically 2 or 3% off, more if soft. Our DFT code gives the force constants, or VASP the forces on displaced atoms, from which our own scripts take them. The scripts impose the crystal's symmetry and the acoustic sum rule, and find the modes."}, "notes": ["VASP calculated the vibrations at Γ from displacements in rVV10, for the relaxed crystal, in its magnetic order."], "values": {"lowest_optical_vibration_at_Γ_in_cm⁻¹": 38, "highest_vibration_at_Γ_without_the_longitudinal_shift_in_cm⁻¹": 464}, "structure": {"cell": {"a": 5.849, "c": 7.952}, "sites": [["K", "4a", 0, 0, 0.25], ["Cu", "4d", 0, 0.5, 0], ["F", "4b", 0, 0.5, 0.25], ["F", "8h", 0.2342, 0.7342, 0]], "relaxed_in": "rVV10", "starting_structure": "a measured one from the Crystallography Open Database"}, "notes_on_the_results": {"notes": ["Optical vibrations at Γ in cm⁻¹, each with the element that has the largest share of its kinetic energy: 38 (×2, 99% F), 58 (100% F), 123 (×2, 74% K), 125 (75% K), 125 (×2, 99% K), 133 (100% K), 162 (×2, 90% F), 170 (95% F), 198 (×2, 67% Cu), 214 (100% F), 224 (71% F), 227 (×2, 53% F), 233 (×2, 100% F), 263 (100% F), 265 (100% F), 271 (95% Cu), 447 (100% F), 455 (×2, 74% F), 464 (83% F). In a polar crystal these are the transverse frequencies.", "Each element's frequency in cm⁻¹, if one of its atoms moved in every primitive cell, all in step, with the other atoms held, as a root mean square over sites and directions: K 118, Cu 238 and F 257. The root mean square of all the frequencies at Γ, with the three acoustic ones as zero, is 232 cm⁻¹."]}, "run_times": {"this_calculation": ["VASP, rVV10 forces in one displaced cell for Γ phonons, 32 runs (20 atoms, spin-polarised): from 7.2 min (150 k-points) to 82 min (588 k-points) on 16 vCPUs, summing to 12 h."]}}